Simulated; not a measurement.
{"formula": "Ca(BF4)2", "space_group": "R-3", "property": "orbital make-up of the electronic states", "method": {"name": "r²SCAN+rVV10, with Löwdin's projections of the states", "program": "our DFT code", "known_error": "In our tests on 61 crystals, our DFT code and VASP agreed within 0.05 eV on a centre and 1 point on a share nine times in ten, but another choice of orbitals often changes a share by 10 to 60% of itself, and typically moves a centre by 0.1 eV, or by 0.3 for an early metal's d and 0.7 for a metal's p."}, "notes": ["Our DFT code projects the states on free atoms' orbitals, made orthogonal by Löwdin's method, and our own script averages over energy, so counts and shares are approximate.", "A shell's centre is the mean energy of the middle 80% of its filled states, over all its element's atoms, and its marks are the means around their 10% and 90% points. Its count includes its share of the bonds, so a formally empty shell has one too.", "What a shell has below the lowest energy that is counted, as in the 2s bands of N, O and F, is left out, so its count can be short.", "Energies are from the valence-band top, and states are counted down to −12 eV. A shell may have gaps between its marks, so its centre is a mean and needn't be a level. Weight in a distant band can pull a mark far out, and the centre too.", "The shares of the highest filled and the lowest empty state are means over any states that are degenerate with them. Those within 0.3 eV can differ, since a flatter band nearby can outweigh that state.", "The rest of the states lies in shells that aren't named, such as most elements' outer s, or in no orbital, as between the atoms. At the lowest empty state it is so large that the named shells are a poor description. Most metals' empty p shells aren't projected on, so their neighbours' counts and shares take in part of that weight.", "The empty d shell of Ca is projected on for the shares, and not for the counts.", "The d shell of Ca is wide enough to take in part of the neighbours' states, so its weight in the filled states can be too high.", "The remaining notes are on the crystal's structure and ground state.", "The gap of a halide in r²SCAN+rVV10 is typically 25 to 35% too narrow, by our tests."], "caution": "The crystal's structure or ground state is in some doubt; see the notes after the results.", "structure": {"cell": {"a": 6.226, "c": 10.887}, "sites": [["Ca", "3a", 0, 0, 0], ["B", "6c", 0, 0, 0.3424], ["F", "6c", 0, 0, 0.2122], ["F", "18f", 0.0742, 0.2388, 0.6151]], "relaxed_in": "r²SCAN+rVV10", "starting_structure": "a calculated one from the Alexandria database"}, "values": {"filled_shells": {"B 2p": {"electrons_per_atom": 0.8, "centre_eV": -4.45, "lower_mark_eV": -4.8, "upper_mark_eV": -3.4}, "F 2p": {"electrons_per_atom": 5.6, "centre_eV": -2.09, "lower_mark_eV": -5.1, "upper_mark_eV": -0.3}}, "shares_within_0.3_eV_of_the_valence_band_top_percent": {"F 2p": 99}, "shares_within_0.3_eV_of_the_conduction_band_bottom_percent": {"Ca 3d": 93, "F 2p": 3, "B 2p": 1, "the rest": 3}, "shares_of_the_highest_filled_state_percent": {"F 2p": 99}, "shares_of_the_lowest_empty_state_percent": {"Ca 3d": 1, "the rest": 99}}, "ground_state": {"method": "r²SCAN+rVV10", "program": "our DFT code", "energy_above_hull_meV_per_atom": 22, "magnetic_order": "none"}, "notes_on_the_results": {"notes": ["The remaining notes are on the crystal's structure and ground state.", "The crystal's relaxation began in space group P-1 with 11 atoms in the primitive cell, and ended within 0.03 Å of the higher symmetry of space group R-3.", "The crystal's strongest bonds, judged by their lengths, formed layers before its relaxation, and now form a three-dimensional network.", "The crystal lies 22 meV per atom above another structure of this formula, in space group Pbca."]}, "run_times": {"this_property": ["Our DFT code, r²SCAN+rVV10 single point with density of states, 2 runs (11 atoms, 5×5×5 k-mesh, 12×12×12 k-mesh for the density of states): 26 to 34 s each on 16 vCPUs (Intel Xeon).", "Of these, the runs added for the analysis of the shells (methods run: r²SCAN+rVV10) used 9.1 vCPU-minutes.", "Of these, the runs added for the analysis of the band edges (methods run: r²SCAN+rVV10) used 6.9 vCPU-minutes.", "A calculation may also rest on runs that weren't added for it."]}}